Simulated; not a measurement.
{"formula": "K4GeSe4", "space_group": "P-43n", "property": "point defect", "of": {"defect": "Sb on Ge's site", "site": ["Ge", "6c", 0.25, 0.5, 0]}, "method": {"name": "r²SCAN+rVV10 supercell at one k-point, searched from several starting structures in PBEsol, corrected for its size, and set against HSE06's band edges", "program": "VASP 6.6.1, with our DFT code for the band edges and the permittivity, and pydefect 0.10.1 for the correction"}, "notes": ["Charges from +1 to −1 were calculated, in a supercell of 72 atoms whose images lie 13.2 Å apart. There, at one mean-value k-point, away from Γ, VASP relaxed eleven defect structures with PBEsol, and then, with r²SCAN+rVV10, the best at each charge that the defect held. A relaxation stops, often at its first step in the second functional, once it is predicted to gain under 4 meV more in the first or 8 meV in the second, and that gain is counted. One that runs out of steps may have up to 50 meV left. The size correction (after Kumagai and Oba) uses a static permittivity of 6.6. Of two sites it is on the one that is lowest at a charge of +1, by 0.00 eV in PBEsol. Its other charges were started only there, and on another site its levels may differ.", "The remaining notes are on the crystal's structure and ground state.", "The gap in r²SCAN+rVV10 is typically 20 to 30% too narrow, by our tests."], "caution": "Some of these results are doubtful; see the notes after them.", "values": {"host_band_gap_eV": 3.23, "stable_charges": [1, 0, -1], "transition_levels": [{"charges": "+1/0", "above_valence_band_eV": 1.58, "below_conduction_band_eV": 1.66}, {"charges": "0/-1", "above_valence_band_eV": 2.33, "below_conduction_band_eV": 0.9}], "formation_energy_with_fermi_level_at_valence_band_top_eV": {"+1": -0.71, "0": 0.87, "-1": 3.2}, "formation_energy_with_fermi_level_in_mid_gap_eV": 0.87, "growth_for_these_energies": {"favours_the_defect": "most", "chemical_potentials_from_elements_at_0_K_eV": {"Sb": -1.25, "Ge": -1.84}, "in_equilibrium_with": ["solid K₂Se₂ from the Materials Project", "solid K₃SbSe₃ from the Materials Project"]}, "unpaired_electrons": {"+1": 0, "0": 1, "-1": 0}, "capture_of_a_carrier": {"charge_before": 1, "captures": "electron", "zero_phonon_line_eV": 1.65, "relaxation_energy_eV": 0.69, "mean_phonon_energy_meV": 27, "huang_rhys_factor": 26.1, "classical_barrier_to_nonradiative_capture_eV": 0.33, "emission_peak_if_radiative_eV": 0.96, "emission_width_at_300_K_eV": 0.47}}, "structure": {"cell": {"a": 13.19}, "sites": [["K", "8e", 0.1498, 0.1498, 0.1498], ["K", "24i", 0.089, 0.3507, 0.8677], ["Ge", "2a", 0, 0, 0], ["Ge", "6c", 0.25, 0.5, 0], ["Se", "8e", 0.3969, 0.3969, 0.3969], ["Se", "24i", 0.0984, 0.3472, 0.614]], "relaxed_in": "r²SCAN+rVV10", "starting_structure": "a calculated one from the Materials Project"}, "ground_state": {"method": "r²SCAN+rVV10", "program": "our DFT code", "energy_above_hull_meV_per_atom": 0, "magnetic_order": "none"}, "notes_on_the_results": {"notes": ["Aligned by the mean electrostatic potential, HSE06's valence-band top lies 0.35 eV below r²SCAN+rVV10's, and its conduction-band bottom 0.26 eV above r²SCAN+rVV10's, whose gap is 2.62 eV with the supercell's settings. Unless it is said below, a deep level stays put while those edges move, so its depth changes by that edge's shift.", "At a charge of +1, it has 4 Se at 2.47 Å, where Ge had 4 Se at 2.36 Å. At a charge of 0, with one unpaired electron and 89% of the atoms' spin on four Se and one Sb, it has 4 Se at 2.58 Å, where Ge had 4 Se at 2.36 Å. At a charge of −1, it has 4 Se at 2.71 Å, where Ge had 4 Se at 2.36 Å.", "At a charge of +1 the defect can capture an electron from the conduction-band bottom, which frees 1.65 eV. The atoms then move, by 3.1 amu^½ Å in mass-weighted distance, and give 0.69 eV to phonons, so the emission peaks at 0.96 eV. Of that relaxation, 0.18 eV is the correction for the cell's size, mostly for the ions' polarisation beyond it. The motion and its forces are only those within the cell. By the forces that set off that motion, the phonons' mean energy is 27 meV, and so the Huang–Rhys factor is 26. That makes the band 0.32 eV wide at half its height in the cold, and 0.47 eV at 300 K. The two states' parabolas cross 0.33 eV up, which is the classical barrier to capture without light. Any error in HSE06's gap passes into these energies. Stiff modes rule the phonons' mean energy, so the Huang–Rhys factor is a lower bound. The electron is taken from its band's edge, though by this method it first traps itself in this crystal, by 0.49 eV, which would lower the zero-phonon line by as much. In our tests in GaN, this method's emission peaks were 0.15 to 0.9 eV too low.", "With the Fermi level less than 0.71 eV above the valence-band top, or less than 0.03 eV below the conduction-band bottom, its energy is below zero, so it would form until it had pushed the Fermi level back.", "Only the nearest neighbours are listed, so longer bonds may be left out. HSE06 often makes so wide a gap too narrow, by a few tenths of an eV or, in the widest, by over 2 eV, so levels may lie further from one edge or both than is given, and one just inside the true gap may be missed. The edges' error also passes into the formation energies of charged states, and of those with a shallow or localised carrier."], "on_the_method": {"known_error": "Twenty donors' levels were 0.15 eV from measured ones on average, but the seven deeper than 0.1 eV were 0.4 off and the worst 1.4; formation energies were 0.5 eV off for Schottky and Frenkel pairs, nearly all in halides, and a like calculation of neutral oxygen vacancies was 0.8 eV off."}}, "run_times": {"this_property": ["Our DFT code, r²SCAN single point (72 atoms, 4 k-points): 59 s on 4 vCPUs (Intel Xeon).", "Our DFT code, r²SCAN single point (72 atoms, 3×3×3 k-mesh): 55 s on 16 vCPUs (Intel Xeon).", "Our DFT code, r²SCAN single point with band energies, 4 runs (72 atoms): from 40 s (4 k-points, bands at 7 k-points) to 63 s (4 k-points, bands at 6 k-points) on 16 vCPUs (Intel Xeon), summing to 3.5 min.", "Our DFT code, HSE06 single point with band energies (72 atoms, 4 k-points, bands at 1 k-point): 46 min on 32 vCPUs (Intel Xeon).", "Our DFT code, r²SCAN DFPT Γ-point phonons, permittivity and Born charges with their ground state (72 atoms, 2×2×2 k-mesh, 4×4×4 k-mesh for the field's response in a reduced basis): 2.3 h on 32 vCPUs (Intel Xeon).", "pydefect, finite-size charge corrections, 11 runs: 2 to 5 s each on 4 vCPUs (Intel Xeon), summing to 39 s.", "Its runs, timed or not, include those on the perfect crystal, and any on an element, but not those behind its hull of competing phases."]}}